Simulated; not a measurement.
{"formula": "KCuZnF6", "space_group": "Imma", "property": "altermagnetism and spin splitting", "method": {"name": "r²SCAN", "program": "dft", "known_error": "Its classing of a given order agreed with a second analysis for all 137 antiferromagnets in our tests, so it is as sure as the calculated order and structure."}, "notes": ["The remaining notes are on the crystal's structure and ground state.", "r²SCAN can choose the wrong magnetic order, or give one to a crystal that really has none."], "caution": "The crystal's structure or ground state is in some doubt; see the notes after the results.", "structure": {"cell": {"a": 7.066, "b": 7.193, "c": 10.226}, "sites": [["K", "4e", 0, 0.25, 0.603], ["Cu", "4a", 0, 0, 0], ["Zn", "4c", 0.25, 0.25, 0.25], ["F", "4e", 0, 0.25, 0.3327], ["F", "4e", 0, 0.25, 0.9453], ["F", "16j", 0.1922, 0.0405, 0.1236]], "relaxed_in": "r²SCAN", "starting_structure": "a calculated one from the Alexandria database"}, "values": {"is_altermagnet": false, "largest_spin_moment_within_a_sphere_μB": 1.17, "best_other_order_less_best_altermagnet_meV_per_magnetic_atom": -1.8}, "ground_state": {"method": "r²SCAN", "program": "dft", "energy_above_hull_meV_per_atom": 9, "magnetic_order": "antiferromagnetic"}, "notes_on_the_results": {"notes": ["In the calculated order, spins are opposed in all of the Cu–Cu pairs at 3.60 Å. The real crystal's pattern can be another.", "It isn't an altermagnet, since a translation takes one spin's atoms to the other's, which makes the two spins' bands the same at every k-point. Of the orders that were searched, the best altermagnet lies 1.8 meV per Cu higher. That compares the best order of each sort on the structure and k-points of the search's rougher runs, and so leaves out what each gains by relaxing.", "The remaining notes are on the crystal's structure and ground state.", "Without a U, the gap in r²SCAN of a compound with moments on an open d shell can be several times too narrow."]}}